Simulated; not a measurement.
{"formula": "La2GaN3", "space_group": "C2/c", "property": "point defect", "of": {"defect": "Mg on Ga's site"}, "method": {"name": "r²SCAN supercell at one k-point, searched from several starting structures in PBEsol, relaxed in VASP, given its energies by single points in our DFT code, corrected for its size, and set against HSE06's band edges", "program": "VASP 6.6.1 for the supercells' structures, with our DFT code for their energies, our DFT code for the band edges and the permittivity, and pydefect 0.10.1 for the correction", "known_error": "Twenty-four acceptors' levels were 0.26 eV from measured ones on average, and mostly too deep, and localised holes were up to 0.8 eV too deep; formation energies were 0.5 eV off for Schottky and Frenkel pairs, nearly all in halides, and a like calculation of neutral oxygen vacancies was 0.8 eV off. All those tests but the oxygen vacancies' had VASP's energies for the supercells, and not our DFT code's. The cells weren't relaxed again in our DFT code, which would usually change the energies only slightly."}, "notes": ["Charges from +1 to −1 were calculated, in a supercell of 72 atoms whose images lie 10.2 Å apart. There, at one mean-value k-point, away from Γ, VASP relaxed ten defect structures with PBEsol, and then, with r²SCAN, the best at each charge that the defect held. A relaxation stops, often at its first step in the second functional, once it is predicted to gain under 4 meV more in the first or 8 meV in the second, and that gain is counted. One that runs out of steps may have up to 50 meV left. The size correction (after Kumagai and Oba) uses a static permittivity of 35 to 42 by axis.", "The remaining notes are on the crystal's structure and ground state.", "The gap in r²SCAN is typically 20 to 30% too narrow, by our tests."], "caution": "Some of these results are doubtful; see the notes after them.", "values": {"host_band_gap_eV": 2.63, "stable_charges": [0, -1], "further_charges_may_be_stable": true, "transition_levels": [{"charges": "0/-1", "above_valence_band_eV": null, "below_conduction_band_eV": null}], "formation_energy_with_fermi_level_at_valence_band_top_eV": {"+1": null, "0": 1.76, "-1": 1.94}, "formation_energy_with_fermi_level_in_mid_gap_eV": 0.63, "growth_for_these_energies": {"chemical_potentials_from_elements_at_0_K_eV": {"Mg": -0.88, "Ga": -0.48}, "in_equilibrium_with": ["solid LaN from our own calculations", "solid Mg₃N₂ from the Materials Project", "solid LaGaN (structure by analogy)"]}, "unpaired_electrons": {"0": 1, "-1": 0}}, "structure": {"cell": {"a": 5.714, "b": 10.932, "c": 11.993, "beta": 93.48}, "sites": [["La", "8f", 0.2391, 0.1053, 0.4252], ["La", "8f", 0.2395, 0.2068, 0.8491], ["Ga", "8f", 0.2308, 0.4985, 0.3372], ["N", "4e", 0, 0.5982, 0.25], ["N", "4e", 0, 0.9926, 0.25], ["N", "8f", 0.1741, 0.3229, 0.3703], ["N", "8f", 0.2176, 0.1005, 0.0286]], "relaxed_in": "r²SCAN", "starting_structure": "a calculated one from the Materials Project"}, "ground_state": {"method": "r²SCAN", "program": "our DFT code", "energy_above_hull_meV_per_atom": 0, "magnetic_order": "none"}, "notes_on_the_results": {"notes": ["Aligned by the mean electrostatic potential, HSE06's valence-band top lies 0.45 eV below r²SCAN's, and its conduction-band bottom 0.09 eV above r²SCAN's, whose gap is 2.08 eV with the supercell's settings. Unless it is said below, a deep level stays put while those edges move, so its depth changes by that edge's shift.", "The formation energies and levels are from single points in our DFT code with r²SCAN, at the same k-point, on the structures that VASP relaxed: the perfect cell's and the defect's at charges of +1 and −1, and also as the trapped hole distorts it. The elements' energies are our DFT code's too, as the chemical potentials are. The structures, the spins, the orbitals that decide which states count and the relaxation that follows a capture are VASP's. So are r²SCAN's own gap and band edges above.", "At the level (0/−1) the hole is localised on a pair of N that were 3.15 Å apart, though it is at the point of spreading. Its energy is taken from the orbital that it empties, in the distorted cell with that orbital filled, since r²SCAN would spread it out, and moves with the valence-band top from r²SCAN to HSE06. In our tests holes that spread this far over their neighbours came out 0.2 to 0.3 eV too deep in a cell of the usual size. So this acceptor may really be shallow. It isn't known whether the defect can turn positive, since no starting structure put a second hole into the first one's distortion.", "At a charge of −1, it has 4 N at 1.98 to 2.10 Å, where Ga had 4 N at 1.91 to 1.99 Å. At a charge of 0 the defect has the localised hole. It is shared by two N, which close from 3.15 to 2.88 Å and hold 28% and 24% of its orbital.", "By these energies the crystal can't form from N₂ at 1000 K and 1 bar (−1.03 eV for N), so the growth that needs the least of that gas is taken, whether or not it is the best.", "The following capture's numbers are only for information, and aren't settled, since the carrier is loosely trapped, and in GaN such a one's emission came out 0.8 eV too low. At a charge of 0 the defect can capture an electron from the conduction-band bottom, which frees 2.44 eV. The atoms then move, by 2.7 amu^½ Å in mass-weighted distance, and give 0.63 eV to phonons, so the emission peaks at 1.81 eV. Of that relaxation, 0.18 eV is the correction for the cell's size, mostly for the ions' polarisation beyond it. The motion and its forces are only those within the cell. By the forces that set off that motion, the phonons' mean energy is 44 meV, and so the Huang–Rhys factor is 14. That makes the band 0.39 eV wide at half its height in the cold, and 0.47 eV at 300 K. The two states' parabolas cross 1.3 eV up, which is the classical barrier to capture without light. Any error in HSE06's gap passes into these energies.", "Much of the conduction-band bottom lies on La, whose 4f levels r²SCAN misplaces, so the defect's levels are less sure than usual.", "With the Fermi level less than 0.68 eV below the conduction-band bottom its energy is below zero, so it would form until it had pushed the Fermi level back.", "Only the nearest neighbours are listed, so longer bonds may be left out. HSE06 often makes so wide a gap too narrow, by a few tenths of an eV or, in the widest, by over 2 eV, so levels may lie further from one edge or both than is given, and one just inside the true gap may be missed. The edges' error also passes into the formation energies of charged states, and of those with a shallow or localised carrier.", "With two or more holes, this defect may have a lower structure than the search found, since the atoms around it can then bond or move in more ways than were tried. So the values that this is likeliest to change aren't given, and the others are for the structures that were found."]}, "run_times": {"this_property": ["Our DFT code, r²SCAN single point (24 atoms, 30 k-points): 16 s on 4 vCPUs (AMD EPYC).", "Our DFT code, HSE06 single point with band energies (24 atoms, 30 k-points, bands at 3 k-points): 4.5 min on 16 vCPUs (AMD EPYC).", "Our DFT code, r²SCAN single point with band energies (24 atoms, 75 k-points, bands at 4 k-points): 12 s on 16 vCPUs (AMD EPYC).", "Our DFT code, r²SCAN DFPT Γ-point phonons, permittivity and Born charges with their ground state (24 atoms, 48 k-points, further k-points of its own for the field's response): 1.7 min on 16 vCPUs (AMD EPYC).", "pydefect, finite-size charge corrections, 17 runs: 2 to 5 s each on 4 vCPUs, summing to 49 s.", "Our DFT code, r²SCAN single point, 4 runs (72 atoms, 1 k-point): from 39 s (charged cell) to 77 s on 4 vCPUs (Intel Xeon), summing to 3.5 min.", "Our DFT code, r²SCAN single point with band energies (24 atoms, 75 k-points, bands at 13 k-points): 76 s on 4 vCPUs (Intel Xeon).", "Its runs, timed or not, include those on the perfect crystal, and any on an element, but not those behind its hull of competing phases."]}}